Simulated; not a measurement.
{"formula": "CrSiF6", "space_group": "P-1", "property": "refractive index and optical absorption", "method": {"name": "r²SCAN+U by independent particles, moved to HSE06's gap, without excitons, local fields, phonons or spin–orbit coupling", "program": "dft", "known_error": "We have no test on magnets, and in our tests on 54 other crystals with direct gaps over 1.2 eV, it missed the refractive index measured below the gap by 3% on average."}, "notes": ["The onsets share the error of HSE06's gap. In our tests on 44 magnetic insulators of 3d metals, HSE06 missed the measured gap, mostly an edge of absorption, by 0.7 eV on average, and was usually too wide.", "Coordinates of k are in the reciprocal axes of the conventional cell.", "The remaining notes are on the crystal's structure and ground state.", "In our tests on five chlorides and bromides, the gap in r²SCAN with a U was up to 1.5 eV too narrow. We have tested no fluoride, whose gap may be several eV too narrow.", "r²SCAN+U can choose the wrong magnetic order, or give one to a crystal that really has none."], "caution": "Some of these results are doubtful; see the notes after them.", "values": {"refractive_index_at_long_wavelengths": 1.42, "electronic_permittivity": 2.01, "refractive_index_at_589_nm": 1.42, "refractive_index_at_589_nm_by_polarisation": {"at 60° from b": 1.42, "at 30° from b": 1.43, "at 31° from c": 1.43}, "birefringence_at_long_wavelengths": 0.012, "birefringence_at_589_nm": 0.012, "abbe_number": 100, "onset_of_direct_absorption_at_1_per_μm_eV": 4.2, "onset_above_band_gap_eV": 0.04, "onset_of_direct_absorption_at_10_per_μm_eV": 9.35, "direct_absorption_at_589_nm_per_μm": 0, "efficiency_of_an_ideal_solar_cell_0.5_μm_thick_by_direct_absorption_percent": 0.0}, "structure": {"cell": {"a": 4.834, "b": 5.013, "c": 5.143, "alpha": 63.45, "beta": 89.63, "gamma": 61.05}, "sites": [["Cr", "1a", 0, 0, 0], ["Si", "1f", 0.5, 0, 0.5], ["F", "2i", 0.1585, 0.1215, 0.2668], ["F", "2i", 0.2664, 0.1283, 0.7222], ["F", "2i", 0.4265, 0.4043, 0.2934]], "relaxed_in": "r²SCAN+U (U = 1 eV on Cr)", "starting_structure": "a calculated one from the Alexandria database"}, "ground_state": {"method": "r²SCAN+U", "program": "dft", "energy_above_hull_meV_per_atom": 0, "magnetic_order": "ferromagnetic", "kind_of_order_is_decided_in_this_method": false}, "notes_on_the_results": {"notes": ["Every transition is moved up by 2.11 eV, which makes the least direct gap 4.19 eV, as in HSE06. The band gap in HSE06 is 4.16 eV, and without phonons nothing is absorbed between the two.", "The transition across r²SCAN+U's least direct gap, at a point near k = (−0.45, 0.27, 0.47), is weak: its Kane energy 2|p|²/m is 0.02 eV, as a mean over polarisations. No transition at that point up to 3.0 eV higher has a mean Kane energy of 1 eV.", "Some polarisation reaches 1 per μm at 4.19 eV, and each has done so by 6.48 eV. But they don't all reach it at once until 8.75 eV.", "Up to 11 eV, the mean ε₂, smoothed, has peaks of 0.37 at 9.5 eV and 0.48 at 10.4 eV.", "The shift exceeds the gap that it corrects, so the strength of the absorption near the edge is uncertain. Where that absorption is strong, the index is uncertain too, even at long wavelengths. In a magnet one shift for all transitions is crude, and those within an ion's own shell, which colour many such crystals, are missing.", "The remaining notes are on the crystal's structure and ground state.", "The lowest calculated mixture of competing phases rests on the fitted energy of Cr, with which that metal's compounds are usually off by 0.1 eV for each of its atoms, and seldom by over 0.3. Alloys and other metal-rich compounds of Cr are left out in r²SCAN+U, and one of them might lower the mixture.", "The magnetic order is undecided, since the lowest states are too close to rank with confidence.", "The gap depends on the order: in r²SCAN+U and on the same k-points, another state, with opposed spins and no net moment, has a gap that is 0.07 eV wider."]}, "run_times": {"this_property": ["HSE06 single point with band energies (8 atoms, 80 k-points, bands at 6 k-points, spin-polarised): 22 s on 16 vCPUs (AMD EPYC).", "r²SCAN+U single point with independent-particle optics, 2 runs (8 atoms, 448 k-points, spin-polarised): 29 s (1 k-point for the optics, 17 empty bands) and 2.5 min (28 empty bands) on 16 vCPUs (AMD EPYC).", "Together these used 54 vCPU-minutes."]}}